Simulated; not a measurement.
{"formula": "GaAlN2", "space_group": "Pmc2_1", "property": "point defect", "of": {"defect": "Mg on Ga's site"}, "method": {"name": "DD-RSH-CAM supercell at one k-point, with the atoms held where r²SCAN left them after a search in PBEsol, and corrected for its size", "program": "VASP 6.6.1, with our DFT code for the band gap and the permittivities, and pydefect 0.10.1 for the correction", "known_error": "Four deep acceptors' levels were 0.4 to 1.2 eV deeper than measured."}, "notes": ["Charges from +1 to −1 were calculated, in a supercell of 64 atoms whose images lie 9.8 Å apart. There, at one mean-value k-point, away from Γ, VASP relaxed seven defect structures with PBEsol, and then, with r²SCAN, the best at each charge that the defect held. A relaxation stops, often at its first step in the second functional, once it is predicted to gain under 4 meV more in the first or 8 meV in the second, and that gain is counted. One that runs out of steps may have up to 50 meV left. The size correction (after Kumagai and Oba) uses a static permittivity of 8.6 to 9.7 by axis.", "Only the nearest neighbours are listed, so longer bonds may be left out.", "The remaining notes are on the crystal's structure and ground state.", "The gap in r²SCAN is typically 20 to 30% too narrow, by our tests."], "structure": {"cell": {"a": 3.145, "b": 5.438, "c": 5.093}, "sites": [["Ga", "2a", 0, 0.1683, 0], ["Al", "2b", 0.5, 0.3342, 0.4995], ["N", "2a", 0, 0.1734, 0.385], ["N", "2b", 0.5, 0.3404, 0.8712]], "relaxed_in": "r²SCAN", "starting_structure": "an ordered model of a disordered alloy, made by putting other elements into a structure from the Materials Project or the Crystallography Open Database and relaxing it with the learned potential PET-OMat"}, "values": {"host_band_gap_eV": 5.02, "stable_charges": [0, -1], "further_charges_may_be_stable": true, "transition_levels": [{"charges": "0/-1", "above_valence_band_eV": 1.06, "below_conduction_band_eV": 3.96}]}, "ground_state": {"method": "r²SCAN", "program": "our DFT code", "energy_above_hull_meV_per_atom": 3, "magnetic_order": "none"}, "notes_on_the_results": {"notes": ["VASP then ran DD-RSH-CAM on three of the defect's structures and on the perfect cell, with the atoms held. Those are the states that were stable in r²SCAN or might become so, and the hybrid hasn't tested any other charge. The valence-band top is the perfect cell's highest level, moved by r²SCAN's step from its k-point to the true top, and the gap of 5.0 eV is DD-RSH-CAM's by our DFT code. DD-RSH-CAM's share of exact exchange falls from 100% at short range to 21% at long range, which is the inverse of the crystal's electronic permittivity, and is half way between at 0.3 Å.", "As the Fermi level rises through the gap, the defect's charge goes from 0 to −1. (0/−1) lies 1.06 eV above the valence-band top and 3.96 eV below the conduction-band bottom. No positive state was found to be stable in the gap (but no starting structure put a second hole into the first one's distortion).", "Counting from the valence-band top, the study from r²SCAN's energies, in HSE06's gap of 4.4 eV, has (0/−1) at 0.79 eV. That puts (0/−1) 3.59 eV below HSE06's conduction-band bottom. That study's energy at a charge of 0 isn't plain r²SCAN's, whose self-interaction tends to spread a carrier. The trapped hole's energy is taken from its orbital, as calculated in the same structure without that carrier.", "At a charge of −1, it has 4 N at 2.03 to 2.05 Å, where Ga had 4 N at 1.95 Å. At a charge of 0, with one unpaired electron and 62% of the atoms' spin on one N, it has 4 N at 2.00 to 2.19 Å, where Ga had 4 N at 1.95 Å.", "With self-interaction taken out, the study in r²SCAN traps a hole 0.79 eV from the valence-band top, at a charge of 0. Methods can differ by half an eV or more on such a carrier, even on one structure."]}, "run_times": {"this_property": ["Our DFT code, r²SCAN DFPT permittivity and Born charges with their ground state (8 atoms, 108 k-points, further k-points of its own for the field's response): 13 s on 4 vCPUs (AMD EPYC).", "Our DFT code, RPA@r²SCAN dielectric matrix at one q-point with its ground state (8 atoms, 8 k-points, 782 empty bands, 150 eV screening cutoff): 16 s on 4 vCPUs (AMD EPYC).", "Our DFT code, DD-RSH-CAM single point (8 atoms, 72 k-points): 16 s on 16 vCPUs (AMD EPYC).", "Our DFT code, r²SCAN single point (8 atoms, 108 k-points): 5 s on 4 vCPUs (AMD EPYC).", "Our DFT code, HSE06 single point (8 atoms, 72 k-points): 9 s on 16 vCPUs (AMD EPYC).", "Our DFT code, r²SCAN single point with band energies (8 atoms, 250 k-points, bands at 4 k-points): 7 s on 4 vCPUs (AMD EPYC).", "Our DFT code, r²SCAN DFPT Γ-point phonons, permittivity and Born charges with their ground state (8 atoms, 108 k-points, further k-points of its own for the field's response): 10 s on 16 vCPUs (AMD EPYC).", "pydefect, finite-size charge corrections, 11 runs: 1 to 3 s each on 4 vCPUs (AMD EPYC), summing to 23 s.", "Its runs, timed or not, include those on the perfect crystal, and the semilocal search for the defect's structures."]}}